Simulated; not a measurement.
{"formula": "Ta4CoSi", "space_group": "I422", "property": "electric field gradients and quadrupole couplings", "method": {"name": "r²SCAN", "program": "dft", "known_error": "In our tests on 74 crystals, none a known magnet or with a U, 83 quadrupole couplings lay typically 10% from the measured ones, but small ones can be far off, and in four salts with nearly degenerate d orbitals Fe's Mössbauer splittings were mostly 1.6 to 3 times too large."}, "notes": ["The gradients are for atoms at rest. Vzz is the tensor's principal value of largest size. A coupling is the size of eQVzz/h, for the isotope's tabulated quadrupole moment Q (Stone, IAEA, INDC(NDS)-0833, 2021).", "Spin–orbit coupling is left out, which can move the gradients at and beside Ta. In our tests it moved some heavy elements' by next to nothing, and Bi's in Bi₂Se₃ by over half.", "The gradients are those of the magnetic state, whose order, uneven filling of the orbitals or slight distortion can give a site a gradient or an asymmetry that the structure's symmetry forbids. Where it makes a site's atoms differ, the largest is given. An NQR line leaves out the hyperfine field of that order, which would split it."], "caution": "Some of these results are doubtful; see the notes after them.", "structure": {"cell": {"a": 6.154, "c": 4.973}, "sites": [["Ta", "8j", 0.1605, 0.6605, 0.25], ["Co", "2a", 0, 0, 0], ["Si", "2b", 0, 0, 0.5]], "relaxed_in": "r²SCAN", "starting_structure": "a calculated one from the Open Quantum Materials Database"}, "values": {"sites": {"Ta": {"Vzz_1e21_V_per_m2": -11.2, "asymmetry": 0.14, "isotope": "181Ta", "quadrupole_coupling_size_MHz": 859, "highest_NQR_line_MHz": 184}, "Co": {"Vzz_1e21_V_per_m2": 1.75, "asymmetry": 0.0, "Vzz_axis": "along c (towards a neighbouring Si)", "isotope": "59Co", "quadrupole_coupling_size_MHz": 17.8, "highest_NQR_line_MHz": 3.81}, "Si": {"Vzz_1e21_V_per_m2": 1.52, "asymmetry": 0.0}}}, "ground_state": {"method": "r²SCAN", "program": "dft", "energy_above_hull_meV_per_atom": 0, "magnetic_order": "antiferromagnetic"}, "notes_on_the_results": {"notes": ["By Löwdin's projections, Co's d orbitals hold 7.80 electrons, and dxy + dx²−y² − (dxz + dyz)/2 − dz² is 0.00, with z along the axis of Vzz. These counts move charge from anions to cations, so they compare only between sites with like neighbours, and to about 0.03 electron. A positive imbalance makes Vzz more positive, but uneven p orbitals, which aren't counted, often outweigh it.", "At Ta and Si, a coarser mesh of k-points may change the gradient by up to a quarter, or by 0.04 × 10²¹ V/m² where it is small.", "The remaining notes are on the crystal's structure and ground state.", "DFT often gives a metal weak moments that the real one lacks, so this one's may not be real."]}, "run_times": {"this_property": ["r²SCAN single point with electric field gradients, 2 runs (12 atoms, spin-polarised): 61 s (448 k-points) and 75 s (1,008 k-points) on 16 vCPUs (AMD EPYC).", "r²SCAN single point (12 atoms, 500 k-points, spin-polarised): 41 s on 16 vCPUs (Intel Xeon).", "Together these used 47 vCPU-minutes."]}}